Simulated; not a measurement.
{"material": "amorphous Nd₂Ti₂O₇ on monolayer WSe₂", "family": "amorphous insulators on monolayer channels", "design": {"channel": "WSe2", "host": "Ti", "guest": "Nd", "share": 0.5, "nitrogen": 0}, "what": "one cell of amorphous Nd₂Ti₂O₇", "formula": "Nd18Ti18O63", "method": "Quenched from the melt with the learned potential PET-MAD, which also gave the vibrations, and relaxed with its cell in r²SCAN (our DFT code). The gap with vibrations is from one snapshot, so its difference from the gap at rest is noisy. A gap is at Γ. It passes over one filled level for every 20 anions, and up to as many empty ones that are spread over fewer than ten atoms. The optical permittivity is from r²SCAN in VASP.", "check_against_measurements": {"summary": "This method failed its check, against 20 barriers for holes by photoemission on MoS₂ and WS₂ of one or more layers. A change of insulator was 1.31 eV off (root mean square), where 0.5 was allowed and predicting no change gives 1.28. The values were 1.0 eV off, and the worst, one each of TiO₂ and ZnO, 2.5 eV. Three changes of channel on silica were 0.95 eV off, against 0.57. Six conduction edges by internal photoemission were from 0.4 eV too low to 1.4 eV too high. These figures are from before hydrogen was tethered to the anions in the melt. The channel's gap, which the barrier for electrons subtracts, is unchecked, as are the density, the permittivity and the bonds.", "properties": {}}, "known_limit": "Where our DFT code holds a lanthanide's 4f shell in the core, it uses pslibrary's PAW files with an added f projector. That projector was set by agreement with VASP, so a repeat in VASP isn't wholly independent.", "caveats": ["The learned potential treated Nd as La. DFT has Nd with its 4f shell in the core, so the edges leave out any 4f levels.", "By our own rule, a cell is partly crystallised if its cations' strongest Bragg peak is over half a perfect crystal's. Glassy ones have 0.15 to 0.4 of it, and some lie between.", "The hybrid's gaps of these glasses can miss those of real films by about 2 eV either way. Silica's is 9.9 eV against a measured 8.9 (Afanas'ev and Stesmans, 2000)."], "quench_ps": 13.8, "partly_crystallised": false, "density_g_cm3": 5.402, "optical_permittivity_zz": 4.342, "gap_ev": {"r2scan": 3.37, "hse06": 4.563, "dielectric_dependent_pbe0": 5.142, "dielectric_dependent_pbe0_with_vibrations": 4.998}, "cations": {"Nd": {"anions_around": 7.5, "median_bond_angstrom": 2.467}, "Ti": {"anions_around": 5.278, "median_bond_angstrom": 1.896}}, "largest_force_left_ev_angstrom": 0.034, "structure_from_learned_potential": {"lattice_angstrom": [[11.243, 0.0, 0.0], [0.0, 11.243, 0.0], [0.0, 0.0, 11.243]], "sites_fractional": [["O", 0.0953, 0.5443, 0.3343], ["Nd", 0.754, 0.3515, 0.9826], ["Nd", 0.9454, 0.6641, 0.4228], ["O", 0.1769, 0.7092, 0.6703], ["O", 0.483, 0.9294, 0.1882], ["O", 0.3457, 0.9302, 0.5578], ["O", 0.2291, 0.944, 0.7889], ["Nd", 0.7599, 0.0055, 0.4843], ["O", 0.3987, 0.3208, 0.805], ["O", 0.9132, 0.4768, 0.5266], ["Ti", 0.6876, 0.8397, 0.1506], ["O", 0.458, 0.8431, 0.7932], ["O", 0.8414, 0.824, 0.1209], ["O", 0.3933, 0.6217, 0.0523], ["O", 0.7471, 0.5676, 0.0322], ["Nd", 0.7398, 0.5483, 0.6316], ["O", 0.3373, 0.8724, 0.0116], ["O", 0.9282, 0.179, 0.5254], ["Ti", 0.5984, 0.0611, 0.2439], ["O", 0.3676, 0.4143, 0.4803], ["O", 0.9801, 0.3899, 0.0255], ["Nd", 0.838, 0.3379, 0.3831], ["O", 0.0673, 0.752, 0.2225], ["O", 0.6604, 0.3631, 0.4944], ["Ti", 0.1953, 0.6362, 0.2506], ["O", 0.1541, 0.7265, 0.9099], ["O", 0.2634, 0.9757, 0.3303], ["O", 0.1832, 0.1187, 0.5211], ["Ti", 0.4258, 0.4825, 0.1356], ["Ti", 0.3469, 0.0732, 0.4391], ["Nd", 0.5633, 0.6335, 0.8934], ["Ti", 0.257, 0.2987, 0.4943], ["O", 0.3462, 0.3449, 0.085], ["O", 0.0625, 0.2224, 0.8098], ["O", 0.487, 0.0699, 0.7308], ["O", 0.5797, 0.8081, 0.0156], ["O", 0.3056, 0.502, 0.2493], ["Nd", 0.5575, 0.0075, 0.9328], ["O", 0.7075, 0.7104, 0.7653], ["O", 0.3768, 0.1358, 0.9506], ["O", 0.7398, 0.3831, 0.196], ["Ti", 0.0469, 0.1471, 0.4284], ["Nd", 0.5527, 0.7427, 0.4072], ["O", 0.1399, 0.2022, 0.0707], ["Ti", 0.1215, 0.898, 0.2933], ["Ti", 0.7074, 0.5449, 0.1898], ["Nd", 0.863, 0.1203, 0.7562], ["O", 0.3891, 0.1947, 0.5574], ["Ti", 0.4511, 0.2889, 0.9521], ["Ti", 0.2929, 0.8227, 0.8593], ["O", 0.5531, 0.501, 0.7189], ["Nd", 0.9531, 0.661, 0.049], ["O", 0.5127, 0.1728, 0.1709], ["O", 0.7208, 0.6562, 0.4632], ["Ti", 0.2565, 0.7818, 0.5486], ["Ti", 0.8087, 0.8383, 0.7596], ["O", 0.815, 0.3432, 0.7709], ["O", 0.1097, 0.3118, 0.4179], ["O", 0.6851, 0.8976, 0.3105], ["O", 0.6044, 0.8809, 0.5703], ["Ti", 0.4301, 0.79, 0.125], ["Nd", 0.9032, 0.0463, 0.1619], ["O", 0.5038, 0.0646, 0.3935], ["Ti", 0.0279, 0.7064, 0.7635], ["O", 0.6916, 0.0094, 0.1071], ["Nd", 0.3012, 0.0806, 0.1377], ["O", 0.6054, 0.6991, 0.2064], ["Ti", 0.4811, 0.9294, 0.6584], ["Nd", 0.1448, 0.3656, 0.2116], ["O", 0.7229, 0.145, 0.316], ["Nd", 0.5792, 0.2715, 0.6789], ["Nd", 0.269, 0.1507, 0.7473], ["Nd", 0.5148, 0.3103, 0.3588], ["O", 0.379, 0.6845, 0.5336], ["O", 0.924, 0.7099, 0.6407], ["O", 0.6013, 0.2234, 0.9057], ["O", 0.8699, 0.9406, 0.646], ["Nd", 0.3469, 0.5114, 0.6766], ["O", 0.5434, 0.486, 0.2484], ["O", 0.9359, 0.8055, 0.8608], ["Ti", 0.0291, 0.2505, 0.9693], ["O", 0.7092, 0.1336, 0.6297], ["O", 0.1074, 0.9748, 0.1543], ["O", 0.1513, 0.5711, 0.0965], ["O", 0.3547, 0.652, 0.837], ["Nd", 0.0138, 0.4045, 0.7039], ["O", 0.9784, 0.571, 0.8272], ["O", 0.8487, 0.5873, 0.2511], ["O", 0.8902, 0.1649, 0.9833], ["O", 0.7387, 0.9605, 0.8393], ["O", 0.3336, 0.7451, 0.2479], ["O", 0.9994, 0.9796, 0.3704], ["O", 0.2076, 0.3435, 0.643], ["Ti", 0.2392, 0.5883, 0.9471], ["O", 0.5382, 0.4339, 0.0015], ["O", 0.3119, 0.2087, 0.3354], ["O", 0.9797, 0.2023, 0.2782], ["O", 0.1558, 0.7701, 0.4258], ["O", 0.2002, 0.4752, 0.8507]]}, "structure_after_r2scan": {"lattice_angstrom": [[10.721, -0.371, -0.089], [-0.371, 11.425, -0.196], [-0.089, -0.196, 11.225]], "sites_fractional": [["O", 0.1022, 0.5413, 0.3344], ["Nd", 0.7637, 0.3527, 0.9827], ["Nd", 0.9563, 0.6531, 0.4302], ["O", 0.187, 0.7265, 0.6847], ["O", 0.4587, 0.9554, 0.1592], ["O", 0.3697, 0.9408, 0.5583], ["O", 0.2098, 0.9445, 0.7898], ["Nd", 0.7644, 0.9986, 0.4692], ["O", 0.3969, 0.3113, 0.8198], ["O", 0.9266, 0.4771, 0.538], ["Ti", 0.693, 0.8391, 0.1509], ["O", 0.4467, 0.8636, 0.7807], ["O", 0.8562, 0.8459, 0.1257], ["O", 0.3983, 0.6149, 0.0528], ["O", 0.7685, 0.5679, 0.0265], ["Nd", 0.7444, 0.5418, 0.6307], ["O", 0.3183, 0.849, 0.9984], ["O", 0.9117, 0.1751, 0.5344], ["Ti", 0.5973, 0.0684, 0.2353], ["O", 0.373, 0.4191, 0.4852], ["O", 0.9829, 0.384, 0.9592], ["Nd", 0.8466, 0.3324, 0.3955], ["O", 0.0852, 0.7523, 0.2308], ["O", 0.6662, 0.3497, 0.5061], ["Ti", 0.2067, 0.6306, 0.2435], ["O", 0.1338, 0.7123, 0.906], ["O", 0.262, 0.9819, 0.3349], ["O", 0.1847, 0.118, 0.5277], ["Ti", 0.4383, 0.4818, 0.1383], ["Ti", 0.3549, 0.0634, 0.4572], ["Nd", 0.5731, 0.6218, 0.9037], ["Ti", 0.2613, 0.2972, 0.5077], ["O", 0.3467, 0.3424, 0.0967], ["O", 0.0577, 0.1981, 0.8017], ["O", 0.4737, 0.0834, 0.7487], ["O", 0.5726, 0.8078, 0.0182], ["O", 0.3201, 0.5092, 0.2551], ["Nd", 0.5335, 0.0064, 0.945], ["O", 0.69, 0.7037, 0.7516], ["O", 0.3613, 0.1301, 0.964], ["O", 0.7821, 0.3928, 0.1988], ["Ti", 0.0399, 0.1468, 0.4401], ["Nd", 0.5551, 0.7225, 0.3992], ["O", 0.1184, 0.205, 0.0896], ["Ti", 0.1106, 0.9027, 0.3004], ["Ti", 0.7292, 0.5464, 0.1881], ["Nd", 0.8413, 0.1144, 0.7545], ["O", 0.4028, 0.2032, 0.5565], ["Ti", 0.451, 0.2801, 0.9635], ["Ti", 0.2871, 0.8227, 0.832], ["O", 0.5525, 0.4881, 0.7267], ["Nd", 0.9639, 0.6882, 0.0552], ["O", 0.5228, 0.1887, 0.1751], ["O", 0.724, 0.6306, 0.4545], ["Ti", 0.2683, 0.7945, 0.5553], ["Ti", 0.801, 0.8297, 0.7342], ["O", 0.7971, 0.3191, 0.7607], ["O", 0.1013, 0.315, 0.4452], ["O", 0.6605, 0.8947, 0.3042], ["O", 0.6157, 0.8655, 0.5546], ["Ti", 0.4187, 0.7984, 0.1118], ["Nd", 0.908, 0.0625, 0.1585], ["O", 0.5042, 0.0799, 0.3838], ["Ti", 0.0175, 0.7064, 0.7598], ["O", 0.6918, 0.0082, 0.1035], ["Nd", 0.2927, 0.0961, 0.1556], ["O", 0.6259, 0.6889, 0.1969], ["Ti", 0.5543, 0.9607, 0.675], ["Nd", 0.1599, 0.3566, 0.2416], ["O", 0.7419, 0.1366, 0.311], ["Nd", 0.5776, 0.2703, 0.6922], ["Nd", 0.2687, 0.1388, 0.746], ["Nd", 0.511, 0.3108, 0.3647], ["O", 0.3734, 0.6836, 0.5253], ["O", 0.9104, 0.7273, 0.6317], ["O", 0.6028, 0.2159, 0.9196], ["O", 0.8719, 0.9496, 0.642], ["Nd", 0.3504, 0.519, 0.6743], ["O", 0.5627, 0.4768, 0.2536], ["O", 0.9181, 0.8049, 0.8521], ["Ti", 0.0309, 0.2405, 0.959], ["O", 0.6656, 0.0941, 0.6213], ["O", 0.101, 0.9742, 0.1604], ["O", 0.1495, 0.5728, 0.0932], ["O", 0.3652, 0.6537, 0.8384], ["Nd", 0.0137, 0.3913, 0.7179], ["O", 0.9447, 0.5678, 0.7879], ["O", 0.8689, 0.6213, 0.2418], ["O", 0.877, 0.1628, 0.9764], ["O", 0.6888, 0.9503, 0.7988], ["O", 0.3521, 0.7459, 0.2532], ["O", 0.9809, 0.9855, 0.372], ["O", 0.2163, 0.3412, 0.6557], ["Ti", 0.2388, 0.5934, 0.9412], ["O", 0.5513, 0.4337, 0.0068], ["O", 0.2973, 0.2258, 0.3317], ["O", 0.9877, 0.2055, 0.2919], ["O", 0.1413, 0.7946, 0.451], ["O", 0.192, 0.4829, 0.8366]]}, "run_times": ["r²SCAN and HSE06 on the channel in our DFT code, 2 runs (3 to 12 atoms): 24 to 45 s each on 16 vCPUs (AMD EPYC, Intel Xeon).", "melt, quench and vibrations of the glass with PET-MAD, 6 runs (99 atoms): 1,005 to 1,833 s each on 4 vCPUs (AMD EPYC, Intel Xeon).", "r²SCAN relaxation of the glass in our DFT code, 6 runs (99 atoms): 163 to 929 s each on 16 vCPUs (AMD EPYC, Intel Xeon).", "levels of the glass in our DFT code, once with HSE06 and twice with dielectric-dependent PBE0, 6 runs (99 atoms): 254 to 757 s each on 16 vCPUs (AMD EPYC, Intel Xeon).", "melt and quench of the film with PET-MAD, 16 runs (133 atoms): 672 to 4,160 s each on 4 vCPUs (AMD EPYC, Intel Xeon).", "relaxation of the sheet on the film with PET-MAD and D3, 16 runs (169 atoms): 341 to 634 s each on 4 vCPUs (AMD EPYC, Intel Xeon).", "r²SCAN+rVV10 relaxation of the stack in our DFT code, 16 runs (169 atoms): 128 to 305 s each on 16 vCPUs (AMD EPYC, Intel Xeon)."]}